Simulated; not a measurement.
{"formula": "SrV2O6", "space_group": "C2/m", "property": "point defect", "of": {"defect": "W on V's site"}, "method": {"name": "r²SCAN supercell at one k-point, searched from several starting structures in PBEsol, relaxed in VASP, given its energies by single points in our DFT code, corrected for its size, and set against HSE06's band edges", "program": "VASP 6.6.1 for the supercells' structures, with our DFT code for their energies, our DFT code for the band edges and the permittivity, and pydefect 0.10.1 for the correction", "known_error": "Twenty donors' levels were 0.15 eV from measured ones on average, but the seven deeper than 0.1 eV were 0.4 off and the worst 1.4; formation energies were 0.5 eV off for Schottky and Frenkel pairs, nearly all in halides, and a like calculation of neutral oxygen vacancies was 0.8 eV off. All those tests but the oxygen vacancies' had VASP's energies for the supercells, and not our DFT code's. The cells weren't relaxed again in our DFT code, which would usually change the energies only slightly. A capture's relaxation and emission peak are more sensitive to that."}, "notes": ["Charges from +1 to −1 were calculated, in a supercell of 72 atoms whose images lie 9.8 Å apart. There, at one mean-value k-point, away from Γ, VASP relaxed ten defect structures with PBEsol, and then, with r²SCAN, the best at each charge that the defect held. A relaxation stops, often at its first step in the second functional, once it is predicted to gain under 4 meV more in the first or 8 meV in the second, and that gain is counted. One that runs out of steps may have up to 50 meV left. The size correction (after Kumagai and Oba) uses a static permittivity of 9 to 32 by axis.", "Only the nearest neighbours are listed, so longer bonds may be left out. In such a compound of V, HSE06's gap may be too wide as well as too narrow, and the levels' depths err with it. The edges' error also passes into the formation energies of charged states, and of those with a shallow or localised carrier.", "Spin–orbit coupling is left out, though it is strong in the 5d shell of W, so any level or spin that involves that shell is less sure.", "The remaining notes are on the crystal's structure and ground state.", "In our tests on thirteen oxides of pentavalent V, the gap in r²SCAN was from 13% narrower than the measured one to 30% wider, and more often wider."], "caution": "Some of these results are doubtful; see the notes after them.", "structure": {"cell": {"a": 9.298, "b": 3.635, "c": 7.397, "beta": 109.35}, "sites": [["Sr", "2a", 0, 0, 0], ["V", "4i", 0.1858, 0, 0.6307], ["O", "4i", 0.0244, 0, 0.6794], ["O", "4i", 0.3019, 0, 0.4355], ["O", "4i", 0.3184, 0, 0.8488]], "relaxed_in": "r²SCAN", "starting_structure": "a calculated one from the Alexandria database"}, "values": {"host_band_gap_eV": 4.0, "stable_charges": [1, 0], "further_charges_may_be_stable": true, "transition_levels": [{"charges": "+1/0", "above_valence_band_eV": 3.17, "below_conduction_band_eV": 0.83, "kind": "electron localised at the defect"}], "formation_energy_with_fermi_level_at_valence_band_top_eV": {"+1": -2.78, "0": 0.39}, "formation_energy_with_fermi_level_in_mid_gap_eV": -0.78, "growth_for_these_energies": {"favours_the_defect": "most", "chemical_potentials_from_elements_at_0_K_eV": {"W": -5.51, "V": -5.49}, "in_equilibrium_with": ["the phases into which the crystal would decompose, in its place", "solid V₂O₅ from our own calculations", "solid Sr₂V₂O₇", "solid SrV₆O₁₅ from the Materials Project", "solid SrWO₄ from the Materials Project"]}, "unpaired_electrons": {"+1": 0, "0": 1}, "capture_of_a_carrier": {"charge_before": 0, "captures": "hole", "zero_phonon_line_eV": 3.17, "relaxation_energy_eV": 0.72, "mean_phonon_energy_meV": 81, "huang_rhys_factor": 8.8, "classical_barrier_to_nonradiative_capture_eV": 2.1, "emission_peak_if_radiative_eV": 2.45, "emission_width_at_300_K_eV": 0.59}}, "ground_state": {"method": "r²SCAN", "program": "our DFT code", "energy_above_hull_meV_per_atom": 33, "magnetic_order": "none"}, "notes_on_the_results": {"notes": ["The perfect crystal gains by a distortion that a defect or a carrier set off in another calculation, so it is probably unstable at 0 K, and these numbers are for the undistorted form.", "Aligned by the mean electrostatic potential, HSE06's valence-band top lies 0.67 eV below r²SCAN's, and its conduction-band bottom 0.52 eV above r²SCAN's, whose gap is 2.80 eV with the supercell's settings. Unless it is said below, a deep level stays put while those edges move, so its depth changes by that edge's shift.", "The formation energies and levels are from single points in our DFT code with r²SCAN, at the same k-point, on the structures that VASP relaxed: the perfect cell's and the defect's at charges of +1 and 0, and also as the trapped electron distorts it. The elements' energies are our DFT code's too, as the chemical potentials are. The structures, the spins, the orbitals that decide which states count and the relaxation that follows a capture are VASP's. So are r²SCAN's own gap and band edges above, and the energy by which the perfect crystal traps a carrier, which therefore compares only roughly with the energies here.", "At the level (+1/0) the electron is localised on a single V (one with 6 O neighbours). Its energy is taken from the orbital that it fills, in the distorted cell with that orbital empty, since r²SCAN would spread it out, and moves with the conduction-band bottom from r²SCAN to HSE06. It isn't known whether the defect can turn negative, since no starting structure put a second electron into the first one's distortion.", "At a charge of +1, it has 5 O at 1.77 to 2.11 Å, where V had 5 O at 1.66 to 2.07 Å. At a charge of 0 the defect has the localised electron. 72% of its orbital is on one V, with 9% on one O nearby. The V's 6 bonds to O, of 1.68 to 2.64 Å, change by between −0.02 and +0.09 Å. Farther out, one W at 3.33 Å moves most, by 0.10 Å.", "These energies put the crystal 29 meV per atom above its competing phases of other formulas, which is within the functional's error, so it is taken as level with them, which narrows the chemical potentials' range or fixes them.", "At a charge of 0 the defect can capture a hole from the valence-band top, which frees 3.17 eV. The atoms then move, by 2.0 amu^½ Å in mass-weighted distance, and give 0.72 eV to phonons, so the emission peaks at 2.45 eV. Of that relaxation, 0.27 eV is the correction for the cell's size, mostly for the ions' polarisation beyond it. The motion and its forces are only those within the cell. By the forces that set off that motion, the phonons' mean energy is 81 meV, and so the Huang–Rhys factor is 8.8. That makes the band 0.57 eV wide at half its height in the cold, and 0.59 eV at 300 K. The two states' parabolas cross 2.1 eV up, which is the classical barrier to capture without light. Any error in HSE06's gap passes into these energies. Stiff modes rule the phonons' mean energy, so the Huang–Rhys factor is a lower bound. This isn't the light of a transition within W's own d or f shells, which wasn't calculated. The hole is taken from its band's edge, though by this method it first traps itself in this crystal, by 0.70 eV, which would lower the zero-phonon line by as much. In our tests in GaN, this method's emission peaks were 0.15 to 0.9 eV too low.", "Where W has a partly filled d or f shell, its levels are less sure, since r²SCAN misplaces such a shell. At a charge of −1 the extra electrons spread widely from each of the search's usual starting structures that settled in PBEsol, whose conduction band lies too low. A DX centre isn't ruled out.", "By this method an electron also traps itself in the perfect crystal, by 0.62 eV, so no more than the rest of its depth binds it to the defect.", "O₂ is taken as no richer than at 1000 K and 1 bar, and all else is at 0 K. With the Fermi level less than 2.78 eV above the valence-band top its energy is below zero, so it would form until it had pushed the Fermi level back.", "The remaining notes are on the crystal's structure and ground state.", "The crystal lies 33 meV per atom above another structure of this formula, a measured one (COD 1540209) in space group Pnma."]}, "run_times": {"this_property": ["Our DFT code, r²SCAN single point (9 atoms, 100 k-points): 10 s on 4 vCPUs (Intel Xeon).", "Our DFT code, HSE06 single point with band energies (9 atoms, 100 k-points, bands at 2 k-points): 44 s on 16 vCPUs (AMD EPYC).", "Our DFT code, r²SCAN single point with band energies (9 atoms, 192 k-points, bands at 4 k-points): 12 s on 4 vCPUs (Intel Xeon).", "Our DFT code, r²SCAN DFPT Γ-point phonons, permittivity and Born charges with their ground state (9 atoms, 120 k-points, further k-points of its own for the field's response): 17 s on 16 vCPUs (AMD EPYC).", "pydefect, finite-size charge corrections, 18 runs: 2 to 3 s each on 4 vCPUs, summing to 42 s.", "Our DFT code, r²SCAN single point, 4 runs (72 atoms, 1 k-point): from 34 s to 2.0 min (spin-polarised) on 4 vCPUs (Intel Xeon), summing to 4.0 min.", "Our DFT code, r²SCAN single point with band energies (9 atoms, 192 k-points, bands at 18 k-points): 16 s on 4 vCPUs (Intel Xeon).", "Its runs, timed or not, include those on the perfect crystal, and any on an element, but not those behind its hull of competing phases."]}}